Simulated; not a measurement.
{"fragment": "CCC(C)CCHC(C)O", "formula": "C8HO", "face": "Ru(10-11)", "about": "Part of a network of reactions for the thermal atomic layer deposition of Ru on itself. The slab was cut from the crystal at rev-vdW-DF2's lattice (a = 2.711, c = 4.276 Å), and is 6.5 Å thick, with its lowest 50% of atoms held. In rev-vdW-DF2 its surface energy is 10% above that of the lowest face that was tried, (0001). In rev-vdW-DF2's tests of this slab with Cl, CO and an adatom, a finer k-mesh than the energies' moved an energy of adsorption by up to 0.02 eV (1.0%), a wider cell (where the site was the same) by 0.008 eV (0.4%), and more held layers by 0.09 eV (4.8%), where the percentages are of those energies' mean size.", "method": "Plane-wave PAW DFT. rev-vdW-DF2 made the structures and vibrations, from starts that learned potentials proposed, and r²SCAN+rVV10, optB88-vdW and RPBE are single points on those structures. optB88-vdW is close kin to rev-vdW-DF2, so their agreement shows little, and RPBE has no dispersion, so it binds large fragments too weakly. A star marks what is adsorbed. Each fragment is alone in its cell on a clean face, where a film that grows is crowded and rough. Energies are electronic, with no zero-point energy unless they say so. The slab is Ru56, with its lowest 28 atoms held, in a cell of 0.93 nm² by 22.5 Å, with a dipole correction. Its k-mesh is 2×2 shifted for structures and 3×3 for energies, which are extrapolated from a Gaussian smearing of 0.2 eV. Each energy had a search for lower electronic states. rev-vdW-DF2's also tested for a magnet, and the other methods have spin only where it found one. Free molecules and solids were relaxed in rev-vdW-DF2 too, in cells and meshes of their own, and each method has one cutoff for them and the slab. Atoms count as bonded within 1.22 times the sum of their covalent radii plus 0.1 Å, and hollows of different stacking aren't told apart. Wavenumbers are with the slab held still, so by the reduced mass the stretch of a bond to one of its atoms is too low, by up to about half where that atom is much the lighter.", "search": "The learned potential PET-MAD relaxed 112 starts, which were made by docking it at random sites. It then tried 96 changes to the lowest. Another learned potential relaxed 144 more starts. DFT relaxed 5 of the proposed structures.", "known_errors": ["Against 9 binding energies of H, O and small molecules on Ru, Rh and Ir, derived from measurements, the mean absolute error was 0.33 eV (29% of the mean size) in rev-vdW-DF2, 0.49 (43%) in r²SCAN+rVV10, 0.33 (29%) in optB88-vdW and 0.29 (25%) in RPBE. In rev-vdW-DF2, all of them were too strong. RPBE's error is mostly that of NH₃ and two alkanes, which it binds too weakly or not at all. In rev-vdW-DF2, 7 differences between them of over 0.2 eV (0.61 on average) were 25% off, and 100% had the right sign. So rev-vdW-DF2 missed our pass mark (0.2 eV and 25%, with differences under 50% off and 85% right in sign). Trends between faces are barely tested. No measured case had a halogen, a precursor or a large ligand, or was on Mo or a compound.", "A random 75 early fragments were searched again, about three times as hard and from another seed. In rev-vdW-DF2 that found a state over 0.1 eV lower (3% of a mean formation energy) in 6 of them, by at most 0.8 eV. The larger ones among them had had about 50 to 65 starts on PET-MAD, where later ones have 112."], "first_starts_that_became_something_else_on_PET-MAD": {"cyclo[C(CC)CCC(O)CHC]*": 5, "CCCCCCHC(C)O*": 4, "CCCHCC(C)CC* + O*": 4, "cyclo[C(C)CCCC(O)CHC]*": 3, "others": 10}, "formation_energy_eV": {"reaction": "8 CH4(g) + H2O(g) → CCC(C)CCHC(C)O* + 16.5 H2(g)", "rev-vdW-DF2": 9.55, "r²SCAN+rVV10": 10.68, "optB88-vdW": 9.86, "RPBE": 12.42, "range": "2.87 eV, 27% of their mean size (1.13 eV without RPBE)", "signs": "agree"}, "in_rev-vdW-DF2": {"bonded": "C to 3 Ru (×2); C to 2 Ru (×2); C to 1 Ru (×2); C to 4 Ru", "bonds_to_the_slab_Å": {"C1–Ru(s)": [2.01, 2.03, 2.46], "C2–Ru(s)": [2.07, 2.25], "C3–Ru(s)": [2.11], "C4–Ru(s)": [1.95, 2.09, 2.38], "C5–Ru(s)": [2.11, 2.29], "C6–Ru(s)": [2.32], "C9–Ru(s)": [2.1, 2.12, 2.16, 2.18]}, "own_bonds_Å": {"C1–C2": 1.37, "C2–C3": 1.46, "C3–C4": 1.47, "C3–C5": 1.48, "C5–C6": 1.43, "C6–C8": 1.5, "C8–C9": 1.5, "C8–O10": 1.22}, "bader_charge_e": -2.09, "bader_charges_e": {"C1": -0.38, "C2": -0.27, "C3": -0.02, "C4": -0.45, "C5": -0.23, "C6": -0.13, "C8": 0.99, "C9": -0.59, "O10": -1.09}, "work_function_eV": {"clean": 5.2, "with_it": 5.71}, "d_band_centre_of_the_bonded_atoms_when_clean_eV": -1.38, "largest_move_of_a_slab_atom_Å": 0.14, "wavenumbers_cm-1": "72 145 168 227 258 297 341 356 363 406 437 449 482 515 561 602 623 658 685 843 876 895 1017 1055 1109 1183 1304 1401 1634 3042", "poses_and_their_eV_above_it_on_the_structures_mesh": [["C to 4 Ru (×2); C to 2 Ru; C to 1 Ru (×2); C to 3 Ru", -0.04], ["C to 3 Ru (×2); C to 2 Ru (×2); C to 1 Ru (×2); C to 4 Ru", 0.0], ["C to 3 Ru; C to 2 Ru (×2); C to 1 Ru (×3); C to 4 Ru (×2)", 0.14], ["C to 4 Ru (×2); C to 2 Ru; C to 1 Ru (×2); C to 3 Ru", 0.49]], "structure_Å": "C1 0.00 0.00 1.07; C2 0.00 1.28 1.54; C3 0.91 2.40 1.71; C4 0.26 3.53 1.04; C5 2.38 2.21 1.64; C6 3.09 1.15 2.25; H7 2.64 0.50 3.02; C8 4.58 1.31 2.27; C9 4.92 1.83 0.90; O10 5.34 0.95 3.15; Ru(s) 1.24 -0.97 -0.22; Ru(s) -1.43 1.77 0.13; Ru(s) -1.42 -1.01 0.06; Ru(s) 1.20 1.79 -0.29; Ru(s) 1.24 4.59 -0.27; Ru(s) -1.36 4.49 0.12; Ru(s) 3.48 3.17 0.11; Ru(s) 3.51 0.40 0.10; Ru(s) 6.14 3.12 -0.23; Ru(s) 6.15 0.46 -0.26"}, "run_times": ["a search for a fragment's poses with the learned potential PET-MAD (66 atoms): 484 s on 16 vCPUs (AMD EPYC).", "relaxations with a learned potential, and not DFT (66 atoms): 28 s on one shared H100.", "rev-vdW-DF2 relaxation of a slab, 6 runs (56 to 66 atoms): 27 to 147 s each on 16 vCPUs (AMD EPYC, Intel Xeon).", "rev-vdW-DF2 single point on a slab, with a search for lower electronic states, 4 runs (56 to 66 atoms): 19 to 331 s each on 16 vCPUs (AMD EPYC, Intel Xeon).", "r²SCAN+rVV10 single point on a slab, with a search for lower electronic states, 2 runs (56 to 66 atoms): 134 to 338 s each on 16 vCPUs (AMD EPYC, Intel Xeon).", "optB88-vdW single point on a slab, with a search for lower electronic states, 2 runs (56 to 66 atoms): 44 to 45 s each on 16 vCPUs (AMD EPYC).", "RPBE single point on a slab, with a search for lower electronic states, 2 runs (56 to 66 atoms): 35 to 65 s each on 16 vCPUs (AMD EPYC, Intel Xeon).", "rev-vdW-DF2 force constants of an adsorbate by finite differences in the DFT code, 2 runs (66 atoms): 362 to 1,049 s each on 16 vCPUs (AMD EPYC, Intel Xeon)."]}